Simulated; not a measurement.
{"formula": "Sr2WO5", "space_group": "Cmcm", "property": "electric field gradients and quadrupole couplings", "method": {"name": "r²SCAN", "program": "dft", "known_error": "In our tests on 74 crystals, 83 quadrupole couplings of various elements lay typically 10% from the measured ones, and within 25% four times in five, though small ones can be far off."}, "notes": ["The gradients are for atoms at rest. Vzz is the tensor's principal value of largest size. A coupling is the size of eQVzz/h, for the isotope's tabulated quadrupole moment Q (Stone, IAEA, INDC(NDS)-0833, 2021). A site's number counts its element's sites in the structure's order.", "Spin–orbit coupling is left out, which can move the gradients at and beside W. In our tests it moved some heavy elements' by next to nothing, and Bi's in Bi₂Se₃ by over half.", "We haven't compared a gradient at W with measurement, so the known error doesn't cover it.", "The remaining notes are on the crystal's structure and ground state.", "In a wide-gap oxide of Ti, V, Nb, Ta, Mo or W, the gap in r²SCAN is typically 0 to 15% below the measured edge of absorption, by our tests."], "caution": "Some of these results are doubtful; see the notes after them.", "structure": {"cell": {"a": 3.971, "b": 12.324, "c": 10.93}, "sites": [["Sr", "8f", 0, 0.1408, 0.0697], ["W", "4c", 0, 0.8449, 0.25], ["O", "4c", 0, 0.3286, 0.25], ["O", "8f", 0, 0.0497, 0.6292], ["O", "8f", 0, 0.2647, 0.6194]], "relaxed_in": "r²SCAN", "starting_structure": "a calculated one from the Alexandria database"}, "values": {"sites": {"Sr": {"Vzz_1e21_V_per_m2": -6.62, "asymmetry": 0.84, "isotope": "87Sr", "quadrupole_coupling_size_MHz": 48.8, "highest_NQR_line_MHz": 7.65}, "W": {"Vzz_1e21_V_per_m2": 37.9, "asymmetry": 0.22}, "O1": {"Vzz_1e21_V_per_m2": 6.57, "asymmetry": 0.15, "Vzz_axis": "along a (towards a neighbouring W)", "isotope": "17O", "quadrupole_coupling_size_MHz": 4.07, "highest_NQR_line_MHz": 1.21}, "O2": {"Vzz_1e21_V_per_m2": 3.2, "asymmetry": 0.39, "Vzz_axis": "along a", "isotope": "17O", "quadrupole_coupling_size_MHz": 1.98, "highest_NQR_line_MHz": 0.578}, "O3": {"Vzz_1e21_V_per_m2": -1.46, "asymmetry": 0.72, "Vzz_axis": "along a", "isotope": "17O", "quadrupole_coupling_size_MHz": 0.906, "highest_NQR_line_MHz": 0.251}}}, "ground_state": {"method": "r²SCAN", "program": "dft", "energy_above_hull_meV_per_atom": 161, "magnetic_order": "none"}, "notes_on_the_results": {"notes": ["By Löwdin's projections, O1's p orbital along the axis of Vzz holds 1.55 electrons, and the two across it 1.70 each on average; O2's p orbital along the axis of Vzz holds 1.60 electrons, and the two across it 1.65 each on average; O3's p orbital along the axis of Vzz holds 1.67 electrons, and the two across it 1.66 each on average. These counts move charge from anions to cations, so they compare only between sites with like neighbours, and to about 0.03 electron. In our tests an imbalance of under 0.2 electron followed the gradient poorly.", "Where the asymmetry is near 1, Vzz's sign and axis say little.", "The remaining notes are on the crystal's structure and ground state.", "The crystal lies 161 meV per atom above another structure of this formula, one from our own calculations in space group C2/m.", "Another structure of this formula, one from the Materials Project in space group Pnma, lies 148 meV per atom below the crystal."]}, "run_times": {"this_property": ["r²SCAN single point with electric field gradients (16 atoms, 180 k-points): 10 s on 4 vCPUs (AMD EPYC).", "r²SCAN single point (16 atoms, 180 k-points): 21 s on 4 vCPUs (AMD EPYC).", "Together these used 2.1 vCPU-minutes."]}}